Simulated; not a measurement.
{"formula": "MgZrN2", "space_group": "I4_1/amd", "property": "point defect", "of": {"defect": "N vacancy"}, "method": {"name": "DD-RSH-CAM supercell at one k-point, with the atoms held where r²SCAN left them after a search in PBEsol, and corrected for its size", "program": "VASP 6.6.1, with our DFT code for the band gap and the permittivities, and pydefect 0.10.1 for the correction", "known_error": "Seven anion vacancies' levels were 0.2 eV from measured ones on average."}, "notes": ["Charges from +3 to +1 were calculated, in a supercell of 80 atoms whose images lie 10.0 Å apart. There, at one mean-value k-point, away from Γ, VASP relaxed five defect structures with PBEsol, and then, with r²SCAN, the best at each charge that the defect held. A relaxation stops, often at its first step in the second functional, once it is predicted to gain under 4 meV more in the first or 8 meV in the second, and that gain is counted. One that runs out of steps may have up to 50 meV left. The size correction (after Kumagai and Oba) uses a static permittivity of 42 to 56 by axis.", "VASP then ran DD-RSH-CAM on three of the defect's structures and on the perfect cell, with the atoms held. Those are the states that were stable in r²SCAN or might become so, and the hybrid hasn't tested any other charge. The valence-band top is the perfect cell's highest level, moved by r²SCAN's step from its k-point to the true top, and the gap of 1.7 eV is DD-RSH-CAM's by our DFT code. DD-RSH-CAM's share of exact exchange falls from 100% at short range to 12% at long range, which is the inverse of the crystal's electronic permittivity, and is half way between at 0.3 Å. Where a band edge is made of d levels whose shell isn't full, DD-RSH-CAM's gap can be far too wide: by 1 to 3 eV in the monoxides from MnO to NiO (Liu et al., 2020, J. Phys.: Condens. Matter 32, 015502). In our tests it is 0.7 eV too wide in TiO₂, whose shell is empty, and in LiCoO₂, whose cobalt has no moment, it is 6.5 eV where HSE06 gives 4.2.", "A shallow level's depth isn't the hybrid's own, since the model takes its mass and permittivity from the study in r²SCAN."], "caution": "Some of these results are doubtful; see the notes after them.", "structure": {"origin_choice": 2, "cell": {"a": 4.457, "c": 9.209}, "sites": [["Mg", "4a", 0, 0.75, 0.125], ["Zr", "4b", 0, 0.25, 0.375], ["N", "8e", 0, 0.25, 0.1347]], "relaxed_in": "r²SCAN", "starting_structure": "a calculated one from the Materials Project"}, "values": {"host_band_gap_eV": 1.75, "stable_charges": [3, 2, 1, 0], "further_charges_may_be_stable": true, "transition_levels": [{"charges": "+3/+2", "above_valence_band_eV": 0.86, "below_conduction_band_eV": 0.88}, {"charges": "+2/+1", "above_valence_band_eV": 1.54, "below_conduction_band_eV": 0.21}, {"charges": "+1/0", "above_valence_band_eV": 1.75, "below_conduction_band_eV": 0.0, "kind": "shallow donor"}]}, "ground_state": {"method": "r²SCAN", "program": "our DFT code", "energy_above_hull_meV_per_atom": 0, "magnetic_order": "none"}, "notes_on_the_results": {"notes": ["As the Fermi level rises through the gap, the defect's charge goes from +3 to +2, then +1, then 0. (+3/+2) lies 0.86 eV above the valence-band top and 0.88 eV below the conduction-band bottom. (+2/+1) lies 1.54 eV above the valence-band top and 0.21 eV below the conduction-band bottom. (+1/0) is shallow: no supercell had that charge, and a hydrogen-like model with a calculated band mass of 0.29 free-electron masses binds it by under 0.01 eV. No negative state was found to be stable in the gap.", "Counting from the valence-band top, the study from r²SCAN's energies, in HSE06's gap of 1.6 eV, has (+3/+2) at 0.78 eV; (+2/+1) at 1.52 eV; (+1/0) shallow, under 0.01 eV from the conduction-band bottom by a hydrogen-like model. That puts (+3/+2) 0.82 eV and (+2/+1) 0.08 eV below HSE06's conduction-band bottom.", "At a charge of +3, its 3 nearest Zr (at first 2.22 Å away) move about 0.2 Å outwards, and its 3 nearest Mg (at first 2.23 to 2.39 Å away) move about 0.2 Å outwards. At a charge of +2, with one unpaired electron and 43% of the atoms' spin on three Zr and two N, its 3 nearest Zr (at first 2.22 Å away) move about 0.15 Å outwards, and its 3 nearest Mg (at first 2.23 to 2.39 Å away) move about 0.1 Å outwards. At a charge of +1, its 3 nearest Zr (at first 2.22 Å away) move about 0.1 Å outwards, and its 3 nearest Mg (at first 2.23 to 2.39 Å away) move about 0.05 Å outwards.", "No run was made at a charge of 0, so a deeper state there isn't ruled out. No run was made at a negative charge, since the search stops where PBEsol shows no level of the defect's own for more electrons, so such a state isn't ruled out. No search was made for a distortion that traps its electron on the host's atoms, and one so light is taken to stay free.", "The remaining notes are on the crystal's structure and ground state.", "At its size, the gap in r²SCAN is typically 20 to 40% too narrow, by our tests, and can be under half the real one."]}, "run_times": {"this_property": ["Our DFT code, r²SCAN DFPT permittivity and Born charges with their ground state (8 atoms, 245 k-points, 980-point k-mesh for the density and further k-points of its own for the field's response): 16 s on 16 vCPUs (AMD EPYC).", "Our DFT code, RPA@r²SCAN dielectric matrix at one q-point with its ground state (8 atoms, 9 k-points, 821 empty bands, 150 eV screening cutoff): 11 s on 4 vCPUs (AMD EPYC).", "Our DFT code, DD-RSH-CAM single point (8 atoms, 147 k-points): 6.7 min on 16 vCPUs (AMD EPYC).", "Our DFT code, r²SCAN single point (8 atoms, 5×5×5 k-mesh): 2 s on 4 vCPUs (AMD EPYC 9R45).", "Our DFT code, HSE06 single point (8 atoms, 147 k-points): 9.7 min on 16 vCPUs (Intel Xeon).", "Our DFT code, r²SCAN single point with band energies (8 atoms, 245 k-points, bands at 4 k-points): 4 s on 4 vCPUs (Intel Xeon 6975P-C).", "Our DFT code, r²SCAN DFPT Γ-point phonons, permittivity and Born charges with their ground state (8 atoms, 245 k-points, 980-point k-mesh for the density and further k-points of its own for the field's response): 32 s on 16 vCPUs (Intel Xeon).", "pydefect, finite-size charge corrections, 11 runs: 2 to 4 s each on 4 vCPUs, summing to 31 s.", "Its runs, timed or not, include those on the perfect crystal, and the semilocal search for the defect's structures."]}}